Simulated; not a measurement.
{"formula": "NaSmCoWO6", "space_group": "P2_1", "property": "orbital make-up of the electronic states", "method": {"name": "r²SCAN+U (U = 2.3 eV on Co and 3 eV on W), with Löwdin's projections of the states", "program": "our DFT code", "known_error": "In our tests on eleven compounds of Cr to Ni, VASP's U, which acts on other orbitals than our DFT code's, gave the d states 1 to 9 points more of the valence edge, in one made the lowest empty state another band's, and moved the d states' centre up by up to 0.4 eV and the anion's p down by up to 0.6 in the five where those were compared, while another choice of orbitals often changes a share by 10 to 60% of itself."}, "notes": ["Our DFT code projects the states on free atoms' orbitals, made orthogonal by Löwdin's method, and our own script averages over energy, so counts and shares are approximate.", "A shell's centre is the mean energy of the middle 80% of its filled states, over all its element's atoms, and its marks are the means around their 10% and 90% points. Its count includes its share of the bonds, so a formally empty shell has one too.", "What a shell has below the lowest energy that is counted, as in the 2s bands of N, O and F, is left out, so its count can be short.", "Energies are from the valence-band top, and states are counted down to −12 eV. A shell may have gaps between its marks, so its centre is a mean and needn't be a level. Weight in a distant band can pull a mark far out, and the centre too.", "The U lowers the filled states of the shell that it acts on and raises the empty ones, so these figures depend on its size.", "The shares of the highest filled and the lowest empty state are means over any states that are degenerate with them. Those within 0.3 eV can differ, since a flatter band nearby can outweigh that state.", "The rest of the states lies in shells that aren't named, such as most elements' outer s, or in no orbital, as between the atoms. Most metals' empty p shells aren't projected on, so their neighbours' counts and shares take in part of that weight.", "The d shell of Sm is wide enough to take in part of the neighbours' states, so its weight in the filled states can be too high.", "These states are calculated without spin–orbit coupling, which would split W 5d.", "The remaining notes are on the crystal's structure and ground state.", "Sm is calculated as trivalent, with its 4f electrons held in the core, so their moment and levels are left out. Its PAW file is pslibrary's, regenerated with an added f projector that was set by agreement with VASP.", "Sm's empty 4f level may really lie below the conduction band, and narrow the gap.", "The ground state's band edges weren't searched for again with spin–orbit coupling, so its gap with that may be too wide. VASP's runs for spin–orbit coupling didn't start from the ground state's filling of the orbitals, and with a U they may have ended in others.", "In our tests on oxides, the gap in r²SCAN with a U missed measured ones by 0.5 eV on average, and was about as often too wide as too narrow.", "With spin–orbit coupling a gap in r²SCAN+U is usually too narrow, so it needn't be nearer the real one than the gap without.", "The ground state's values with spin–orbit coupling are our DFT code's without it, plus the changes that VASP finds in r²SCAN+U, since our DFT code can't add it with our PAW files that hold 4f electrons in the core.", "r²SCAN+U can choose the wrong magnetic order, or give one to a crystal that really has none."], "caution": "The crystal's structure or ground state is in some doubt; see the notes after the results.", "structure": {"cell": {"a": 5.415, "b": 5.543, "c": 7.83, "beta": 90.3}, "sites": [["Na", "2a", 0.246, 0, 0.0007], ["Sm", "2a", 0.2627, 0.0906, 0.5001], ["Co", "2a", 0.2505, 0.5391, 0.7525], ["W", "2a", 0.2418, 0.535, 0.2328], ["O", "2a", 0.0448, 0.219, 0.7793], ["O", "2a", 0.0715, 0.2414, 0.2148], ["O", "2a", 0.1563, 0.508, 0.4936], ["O", "2a", 0.3302, 0.5652, 0.0107], ["O", "2a", 0.4446, 0.8082, 0.3092], ["O", "2a", 0.4725, 0.835, 0.6927]], "relaxed_in": "r²SCAN+U (U = 2.3 eV on Co and 3 eV on W)", "starting_structure": "a calculated one from the Open Quantum Materials Database"}, "values": {"filled_shells": {"Sm 5d": {"electrons_per_atom": 1.2, "centre_eV": -3.44, "lower_mark_eV": -5.6, "upper_mark_eV": -1.5}, "Co 3d": {"electrons_per_atom": 7.1, "centre_eV": -2.52, "lower_mark_eV": -5.3, "upper_mark_eV": -0.2}, "W 5d": {"electrons_per_atom": 3.0, "centre_eV": -4.95, "lower_mark_eV": -6.0, "upper_mark_eV": -3.0}, "O 2p": {"electrons_per_atom": 5.0, "centre_eV": -3.02, "lower_mark_eV": -5.5, "upper_mark_eV": -1.1}}, "shares_within_0.3_eV_of_the_valence_band_top_percent": {"Co 3d": 64, "O 2p": 34, "W 5d": 1, "Sm 5d": 1, "the rest": 1}, "shares_within_0.3_eV_of_the_conduction_band_bottom_percent": {"W 5d": 40, "Co 3d": 37, "O 2p": 15, "Sm 5d": 3, "the rest": 5}, "shares_of_the_highest_filled_state_percent": {"Co 3d": 57, "O 2p": 41, "Sm 5d": 1, "the rest": 1}, "shares_of_the_lowest_empty_state_percent": {"Co 3d": 41, "W 5d": 40, "O 2p": 13, "Sm 5d": 2, "the rest": 4}}, "ground_state": {"method": "r²SCAN+U", "program": "our DFT code", "energy_above_hull_meV_per_atom": 0, "magnetic_order_without_4f_moments": "antiferromagnetic"}, "notes_on_the_results": {"notes": ["The remaining notes are on the crystal's structure and ground state.", "The electrons with a U may settle in several states, and this is the lowest that a search found in this cell."]}, "run_times": {"this_property": ["Our DFT code, r²SCAN+U single point with density of states (40 atoms, 45 k-points, 490-point k-mesh for the density of states, spin-polarised): 10 min on 16 vCPUs (AMD EPYC)."]}}